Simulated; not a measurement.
{"formula": "Pd4Ag3Sn", "space_group": "I4/mmm", "property": "Bader charges", "method": {"name": "r²SCAN, with Bader's analysis of the density", "program": "our DFT code", "known_error": "In our tests on over 100 crystals, our DFT code's and VASP's mean charges of an element differed by 0.01 e in the median, and by about 0.3 e at most, in perchlorates, where our DFT code's match a calculation with all the electrons."}, "notes": ["A Bader charge is not an oxidation state: in a salt it's usually smaller, and in an alloy it also counts how the atoms share the space.", "Our own script averages the atoms' charges, and gives any maximum of the density on a bond between two like atoms of a non-metal or metalloid to those atoms.", "Electrons between the atoms, as in an electride, count as an atom's unless the density has a maximum there.", "The values leave out spin–orbit coupling."], "values": {"mean_charges_e": {"Pd": -0.25, "Ag": 0.08, "Sn": 0.77}, "mean_basin_volumes_Å3": {"Pd": 16.8, "Ag": 15.9, "Sn": 16.1}}, "structure": {"cell": {"a": 4.635, "c": 12.19}, "sites": [["Pd", "8g", 0, 0.5, 0.1221], ["Ag", "2a", 0, 0, 0], ["Ag", "4e", 0, 0, 0.2474], ["Sn", "2b", 0, 0, 0.5]], "relaxed_in": "r²SCAN", "starting_structure": "a calculated one from the Alexandria database"}, "ground_state": {"method": "r²SCAN", "program": "our DFT code", "energy_above_hull_meV_per_atom": 34, "magnetic_order": "none"}, "run_times": {"this_property": ["Our DFT code, r²SCAN single point with Bader charges (8 atoms, 800 k-points): 18 s on 4 vCPUs (AMD EPYC)."]}}